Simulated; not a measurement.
{"formula": "K2Np3O8(TeO3)2", "space_group": "P-1", "property": "magnetic ordering temperature, exchange couplings and magnons", "method": {"name": "r²SCAN+U (U = 1 eV on Np) fit to collinear orders' energies, with a classical Monte Carlo", "program": "The DFT code and UppASD 6.0.2", "known_error": "Our tests had too few crystals with such spins to give its error."}, "notes": ["These values belong to the calculated collinear order, which may well not be the real one, and another order would have others.", "The couplings are from the energies of collinear orders, with the relaxed crystal held. 26 runs were made, in cells of up to 42 atoms. The k-meshes have 16 to 36 points.", "The Curie–Weiss temperature is much rougher than an ordering temperature, and can have the wrong sign where couplings compete.", "With the same couplings, quantum spins S would have mean-field and Curie–Weiss temperatures (S + 1)/S times as large as these classical ones.", "With a U the couplings and magnons may still be too strong. Classical spins order too low, which can hide that in the temperature.", "An element's sites are numbered as they come in the structure.", "The remaining notes are on the crystal's structure and ground state.", "The ground state's moments on neptunium are the spins alone, without the orbital moments that spin–orbit coupling brings. The real moments on neptunium, and their order, may be quite different, or they may vanish.", "With spin–orbit coupling a gap in r²SCAN+U is usually too narrow, so it needn't be nearer the real one than the gap without.", "r²SCAN+U can choose the wrong magnetic order, or give one to a crystal that really has none."], "caution": "The crystal's structure or ground state is in some doubt; see the notes after the results.", "structure": {"cell": {"a": 6.957, "b": 6.832, "c": 8.02, "alpha": 103.51, "beta": 101.07, "gamma": 99.64}, "sites": [["K", "2i", 0.2918, 0.6039, 0.1645], ["Np", "1a", 0, 0, 0], ["Np", "2i", 0.4026, 0.8305, 0.7661], ["Te", "2i", 0.1548, 0.3144, 0.4817], ["O", "2i", 0.0371, 0.2282, 0.9236], ["O", "2i", 0.0346, 0.7951, 0.7374], ["O", "2i", 0.1917, 0.5959, 0.488], ["O", "2i", 0.3184, 0.9932, 0.0284], ["O", "2i", 0.3636, 0.2697, 0.3713], ["O", "2i", 0.4004, 0.0494, 0.6813], ["O", "2i", 0.3953, 0.6042, 0.8452]], "relaxed_in": "r²SCAN+U (U = 1 eV on Np)", "starting_structure": "a guess, made by putting other elements into another crystal's structure, and relaxing or resizing it with learned potentials"}, "values": {"curie_temperature_K": null}, "ground_state": {"method": "r²SCAN+U", "program": "dft", "energy_above_hull_meV_per_atom": 0, "magnetic_order": "ferrimagnetic", "kind_of_order_is_decided_in_this_method": false}, "notes_on_the_results": {"notes": ["Because of the f moments of Np, none of the figures below is given as a value.", "They are fitted to E = −Σ J e·e over pairs of unit vectors, so a positive J favours parallel spins. There are 15 couplings, out to 7.4 Å, which take in those of longer bonds. Of the couplings, 4 are too small to tell from none, and taken as none. The fit misses the energies by 0.00 meV per spin, where those energies span 2.0 meV per spin. The spins are Np1 1.0 and Np2 1.0 μB, by the orders' net moments. Spin–orbit coupling is left out, and the functional describes the f moments of Np badly, so what follows may be far from the truth. One of the orders lies 0.69 meV per spin below the calculated order.", "The chief couplings in meV, each with the first atom's number of such neighbours and how their spins lie: Np2–Np2 −0.74 (1 at 3.77 Å, parallel), +0.02 (1 at 6.58 Å, parallel), −0.01 (1 at 6.66 Å, parallel), −0.01 (2 at 6.83 Å, parallel); Np1–Np2 +0.04 (2 at 3.85 Å, opposed), −1.00 (2 at 4.06 Å, opposed), −0.01 (2 at 6.69 Å, opposed), −0.01 (2 at 6.73 Å, opposed), 0.00 (2 at 7.04 Å, opposed); Np1–Np1 +0.02 (2 at 6.83 Å, parallel), −0.20 (2 at 6.96 Å, parallel).", "All of one atom's couplings add up to: Np1 +1.58, Np2 +0.21 meV. In such a sum each counts as positive where it favours this order. In the model, parallel spins lie 1.3 meV per spin above this order, with the structure held.", "Cooled in UppASD, the model ends in another collinear order, 0.68 meV per spin below this order. That gain is 67.1% of the cooled state's energy. In that state the Np2–Np2 pairs at 3.77 Å that are parallel in this order have a mean cosine of −1.00, and the Np1–Np1 pairs at 6.96 Å that are parallel in this order have a mean cosine of −1.00.", "In a classical Monte Carlo (UppASD) the cooled state orders at 1.2 K, against 8.0 K in mean field. That state isn't the collinear order that was calculated. Its couplings of over a twentieth of the strongest join the spins only into chains. The Monte Carlo's figure then rests on what little holds the order together, and on the shape of the sample that was simulated, so it isn't given as a value. Whether and where the real crystal orders would also depend on quantum fluctuations and on the anisotropy, which is left out. The Curie–Weiss temperature is −7.4 K for these classical spins. In a ferrimagnet the Curie–Weiss temperature describes only the susceptibility far above the transition, and says little about the transition itself.", "The remaining notes are on the crystal's structure and ground state.", "The magnetic order is undecided, since the lowest states are too close to rank with confidence.", "The gap depends on the order: in r²SCAN+U and on the same k-points, another state, with opposed spins and no net moment, has a gap that is 0.10 eV wider."]}, "run_times": {"this_property": ["r²SCAN+U single point, 26 runs (spin-polarised): from 35 s (42 atoms, 16 k-points) to 2.2 min (42 atoms, 18 k-points) on 16 vCPUs, summing to 34 min.", "UppASD, classical Heisenberg Monte Carlo temperature scan with the model's ground state (3 spins and 17 couplings per cell, supercells of some thousands of spins): 33 s on 16 vCPUs (AMD EPYC).", "Together these used 9.2 vCPU-hours."]}}